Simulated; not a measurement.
{"formula": "Rh4Sb3As", "space_group": "Pm", "property": "Bader charges", "method": {"name": "r²SCAN, with Bader's analysis of the density", "program": "our DFT code", "known_error": "In our tests on over 100 crystals, our DFT code's and VASP's mean charges of an element differed by 0.01 e in the median, and by about 0.3 e at most, in perchlorates, where our DFT code's match a calculation with all the electrons."}, "notes": ["Sites are numbered by element in the order of the structure's list, and are given only where an element's atoms differ by 0.05 e or more.", "A Bader charge is not an oxidation state: in a salt it's usually smaller, and in an alloy it also counts how the atoms share the space.", "Our own script averages the atoms' charges, and gives any maximum of the density on a bond between two like atoms of a non-metal or metalloid to those atoms.", "Electrons between the atoms, as in an electride, count as an atom's unless the density has a maximum there.", "The values leave out spin–orbit coupling."], "values": {"mean_charges_e": {"Rh": -0.38, "Sb": 0.5, "As": 0.02}, "charges_of_unlike_sites_e": {"Rh1": -0.33, "Rh2": -0.35, "Rh3": -0.43, "Rh4": -0.4, "Sb1": 0.5, "Sb2": 0.53, "Sb3": 0.46}, "mean_basin_volumes_Å3": {"Rh": 17.1, "Sb": 19.3, "As": 17.1}}, "structure": {"cell": {"a": 5.928, "b": 3.809, "c": 6.346, "beta": 90.3}, "sites": [["Rh", "1a", 0, 0, 0], ["Rh", "1a", 0.4801, 0, 0.0979], ["Rh", "1b", 0.0003, 0.5, 0.5956], ["Rh", "1b", 0.4896, 0.5, 0.4739], ["Sb", "1a", 0.3004, 0, 0.7017], ["Sb", "1a", 0.7996, 0, 0.3786], ["Sb", "1b", 0.6977, 0.5, 0.8864], ["As", "1b", 0.1968, 0.5, 0.2038]], "relaxed_in": "r²SCAN", "starting_structure": "a calculated one from the Open Quantum Materials Database"}, "ground_state": {"method": "r²SCAN", "program": "our DFT code", "energy_above_hull_meV_per_atom": 27, "magnetic_order": "none"}, "run_times": {"this_property": ["Our DFT code, r²SCAN single point with Bader charges (8 atoms, 600 k-points): 25 s on 16 vCPUs (AMD EPYC)."]}}